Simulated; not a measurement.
{"material": "Cmcm TaB(010) on Cmmm Nb₅B₆(010)", "family": "joints between two conductors", "design": {"substrate": "Nb5B6", "film": "TaB", "fit": 1}, "method": "One abrupt interface between two stoichiometric slabs in vacuum, at 0 K, with the film strained to the substrate. Indices are on the axes of each space group's standard setting. Each crystal was relaxed beforehand in r²SCAN+rVV10 in VASP. The learned potential PET-MAD ranked its faces and endings, and with D3 chose the arrangement, and but for magnetic metals and some other magnets set the film's thinning and inner displacements and each slab's far face, which DFT holds as they are. r²SCAN+rVV10 in our DFT code (PAW, 480 eV, dipole correction) relaxed up to 6 Å on each side of the interface, and the same atoms of each slab alone, for up to three pairs of endings. The values are those of the pair with the highest work of separation less the cost of its two cuts, which is the potential's less what the bare slabs gain in DFT.", "check_against_measurements": {"summary": "The works were compared with published values for 30 pairs. The 6 pairs of solid elements, whose values rest on estimated surface energies, were 0.27 J/m² off (root mean square), but the 24 of a metal on a carbide, nitride or boride, mostly measured as liquid drops and then raised by 28% (the median by which the solid metals' calculated surface energies exceed their liquids' measured surface tensions), were 1.3 J/m² too high on average, and their differences hardly beat predicting none (1.15 against 1.26 J/m²). The work functions of 41 faces, nearly all of elements, were 0.31 eV off, and 0.11 eV too low on average. Works between other compounds, and the distance, are unchecked. About a fifth of the library was added after this comparison: most of its magnets, ordered alloys and semimetals, every crystal of over 24 atoms, and those with Pr, Nd or a noble gas.", "properties": {"work of separation": {"bar": "missed, with an error in a change of 1.18 J/m², against a bar of 0.45 and 1.44 for predicting no change", "least_change_taken_as_resolved": "1.45 J/m²"}, "contact potential": {"bar": "missed, with an error in a change of 0.41 eV, against a bar of 0.30 and 0.82 for predicting no change", "least_change_taken_as_resolved": "0.45 eV"}}}, "warnings": ["Nothing tests how far the two crystals would react in time, or whether this interface could be grown. Other faces, endings or oxygen contents can give very different values."], "substrate": {"formula": "Nb5B6", "space_group": "Cmmm", "lattice_lengths_A": [3.152, 22.757, 3.299], "face": "(010)", "cells_in_the_ending": 1, "outer_planes_before_relaxing": "Nb, B at 0.7 Å, B at 1.8 Å, Nb at 2.5 Å", "on_the_relaxed_bare_face": "each element's outermost atom lies at a depth of 0.0 Å for Nb and 0.8 Å for B", "bare_work_function_eV": 4.07}, "film": {"formula": "TaB", "space_group": "Cmcm", "lattice_lengths_A": [3.273, 8.664, 3.15], "face": "(010)", "cells_in_the_ending": 1, "outer_planes_before_relaxing": "Ta, B at 0.7 Å, B at 1.8 Å, Ta at 2.5 Å", "on_the_relaxed_bare_face": "each element's outermost atom lies at a depth of 0.0 Å for Ta and 0.7 Å for B", "note": "The lattice lengths are the unstrained crystal's, and the bare levels the strained film's.", "bare_work_function_eV": 4.37}, "fit": "1 cell of TaB(010) on 1 of Nb₅B₆(010), with [001] along [100], in 10.4 Å² and 34 atoms; the film is strained by +0.8% and +0.1% in the plane and −0.1% along its normal", "values": {"work_of_separation_J_per_m2": 8.2, "shortest_distance_across_A": 2.56, "contact_potential_eV": 0.3}, "standard_errors": {"work_of_separation_J_per_m2": 0.1}, "definitions": {"work_of_separation_J_per_m2": "The energy to part the interface into two relaxed slabs, with the film still strained.", "shortest_distance_across_A": "The shortest distance between an atom of the substrate and one of the film.", "contact_potential_eV": "The film's work function less the substrate's, on the bare faces that join.", "standard_errors": "Rough allowances for tied endings, a field in a slab, charge in r²SCAN's bands or a semimetal's gap on the k-mesh. They aren't statistical, and leave out the method's own error."}, "search": ["the learned potential PET-MAD, with D3's dispersion, relaxed 32 placings of 4 pairs of endings, and has a work of separation of 7.74 J/m² for this one", "Nb₅B₆ ends, before relaxing and in one cell of its face, in Nb, B at 0.7 Å, B at 1.8 Å, Nb at 2.5 Å", "TaB ends, before relaxing and in one cell of its face, in Ta, B at 0.7 Å, B at 1.8 Å, Ta at 2.5 Å"], "other_endings": ["in the same DFT with Nb₅B₆ ending in Nb, B at 0.7 Å, B at 1.7 Å, Nb at 2.6 Å, which ranks 0.20 J/m² behind: contact potential +0.29 eV and work of separation 8.00 J/m², with a bare work function of 4.07 eV for Nb₅B₆ and B–Nb nearest across (its joined cell's furthest atom, of B, moved 0.01 Å)", "in the same DFT with TaB ending in B, Ta at 0.7 Å, Ta at 2.5 Å, which ranks 2.50 J/m² behind: contact potential +0.85 eV and work of separation 5.59 J/m², with a bare work function of 4.92 eV for TaB and B–Nb nearest across (its joined cell's furthest atom, of B, moved 0.42 Å)", "another pair of endings ties with the first, in this ranking or in the potential's alone, so its values could have come first"], "bonding": "shortest distance across 2.56 Å (B–Nb, the film's atom first); contacts within 1.17 times their covalent radii and 0.7 Å of both atoms' shortest: B–Nb 9.6 per nm² at 2.56 Å, Ta–B 9.6 per nm² at 2.56 Å, Ta–Nb 38.5 per nm² at 2.91 Å", "structure": {"cell_A": [[3.152, 0.0, 0.0], [0.0, 3.299, 0.0], [0.0, 0.0, 48.0]], "symbols": "Nb B B Nb B B Nb Nb B B Nb Nb B B Nb B B Nb Nb B B Nb Ta B B Ta Ta B B Ta Ta B B Ta", "substrate_atoms": 22, "positions_from_the_learned_potential_A": [[1.57, 3.3, 7.13], [3.15, 1.65, 7.83], [1.57, 1.65, 8.77], [3.15, 3.3, 9.67], [1.57, 1.65, 10.57], [3.15, 1.65, 11.53], [1.58, 0.0, 12.26], [0.0, 1.65, 14.08], [1.58, 0.0, 14.83], [3.15, 0.0, 15.87], [1.58, 1.65, 16.62], [0.0, 0.0, 18.44], [1.58, 1.65, 19.18], [0.0, 1.65, 20.14], [1.58, 0.0, 21.04], [3.15, 1.65, 21.94], [1.58, 1.65, 22.9], [0.0, 3.3, 23.63], [1.58, 1.65, 25.45], [0.0, 3.3, 26.2], [1.58, 0.0, 27.22], [0.0, 1.65, 27.98], [0.0, 0.0, 40.87], [1.58, 1.65, 40.13], [0.0, 1.65, 39.14], [1.58, 0.0, 38.39], [0.0, 1.65, 36.58], [1.58, 0.0, 35.86], [0.0, 0.0, 34.81], [1.58, 1.65, 34.09], [0.0, 0.0, 32.28], [1.58, 1.65, 31.55], [0.0, 1.65, 30.51], [1.58, 0.0, 29.79]], "relaxed_positions_A": [[1.57, 3.3, 7.13], [3.15, 1.65, 7.83], [1.57, 1.65, 8.77], [3.15, 3.3, 9.67], [1.57, 1.65, 10.57], [3.15, 1.65, 11.53], [1.58, 0.0, 12.26], [0.0, 1.65, 14.08], [1.58, 0.0, 14.83], [3.15, 0.0, 15.87], [1.58, 1.65, 16.62], [0.0, 0.0, 18.44], [1.58, 1.65, 19.18], [0.0, 1.65, 20.14], [1.58, 0.0, 21.04], [3.15, 1.65, 21.94], [1.58, 1.65, 22.9], [0.0, 3.3, 23.64], [1.58, 1.65, 25.46], [0.0, 3.3, 26.22], [1.58, 0.0, 27.25], [0.0, 1.65, 28.0], [-0.0, -0.0, 40.94], [1.58, 1.65, 40.19], [0.0, 1.65, 39.21], [1.58, -0.0, 38.45], [0.0, 1.65, 36.65], [1.58, 0.0, 35.92], [0.0, 0.0, 34.88], [1.58, 1.65, 34.14], [0.0, 0.0, 32.33], [1.58, 1.65, 31.6], [0.0, 1.65, 30.56], [1.58, 0.0, 29.81]], "largest_force_eV_per_A": 0.017}, "run_times": ["structure search with the learned potential PET-MAD and D3 (34 atoms): 105 s on 16 vCPUs (AMD EPYC).", "r²SCAN+rVV10 relaxation of a slab in our DFT code, 7 runs (12 to 34 atoms): 35 to 99 s each on 16 vCPUs (Intel Xeon).", "r²SCAN+rVV10 single point of a slab in our DFT code, 7 runs (12 to 34 atoms): 11 to 77 s each on 16 vCPUs (Intel Xeon)."]}